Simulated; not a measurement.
{"formula": "YAm6O12", "space_group": "R-3", "property": "relaxed structure and formation energy", "method": {"name": "r²SCAN", "program": "dft", "known_error": "On compounds of Pa to Cm in our tests, with or without rVV10, it missed over 50 measured formation enthalpies by 0.07 to 0.08 eV per atom and 147 volumes by 2.2% on average."}, "notes": ["DFT took every step of the relaxation. No distortion of lower symmetry was looked for, except any that an order of spins or orbitals brings, so the crystal may be unstable against one.", "The values with spin–orbit coupling rest on a further run, with no atom moved and the spins started along c. All the others leave it out. With Pa to Cm we haven't tested the coupling's effect on the formation energy against measurement, and it can differ much between functionals and between programs.", "The hull is built from a list of measured and predicted phases of these elements, in the same method. Most of those were relaxed by a learned potential and then loosely by DFT, which in a few left the potential's cell as it was.", "In our tests the cohesive energies of 22 transition metals missed by 0.4 eV per atom on average, and a compound carries its elements' errors in proportion.", "In our tests the cohesive energies of Th to Cm missed by up to 1 eV per atom.", "The density takes Am's mass number as 243.", "The states at the Fermi level are averaged over about 0.1 eV.", "A label such as O1 counts that element's sites, in the structure's order.", "Our list of phases has no other structure of this formula, so none was compared.", "Nearly all the compounds of Am from which the hull is built are copies of like elements' compounds, so a missing competing phase is likelier than usual.", "A partly filled 5f shell has several states in r²SCAN, and a calculation can end in one that is up to 0.1 eV per atom above the lowest, with another gap and another ranking of the magnetic orders. In our tests against measurement, r²SCAN bound trivalent americium too weakly, by about 0.8 eV for each Am atom, and tetravalent by 0.4. So it can make americium divalent where it really isn't.", "The moments on americium are the spins alone, without the orbital moment, which opposes the spin and is usually as large or larger. The real moments on americium, and their order, may be quite different, or they may vanish.", "Americium has no stable isotope, so this crystal is radioactive.", "r²SCAN can give a metal moments that are too large, or that the real one lacks, and can choose the wrong order."], "caution": "Some of these results are doubtful; see the notes after them.", "structure": {"cell": {"a": 10.146, "c": 9.425}, "sites": [["Y", "3a", 0, 0, 0], ["Am", "18f", 0.0479, 0.2558, 0.6567], ["O", "18f", 0.034, 0.223, 0.4002], ["O", "18f", 0.0402, 0.215, 0.8923]], "relaxed_in": "r²SCAN", "before_relaxation": {"source": "a guess, made by putting other elements into another crystal's structure, with its cell estimated from like compounds, by learned potentials and a fit to DFT's volumes", "space_group": "R-3", "cell": {"a": 10.189, "c": 9.45}, "sites": [["Y", "3a", 0, 0, 0], ["Am", "18f", 0.0489, 0.2577, 0.6553], ["O", "18f", 0.0346, 0.2213, 0.3984], ["O", "18f", 0.0381, 0.2127, 0.8925]]}}, "values": {"formation_energy_eV_per_atom": -3.272, "energy_above_hull_meV_per_atom": 14, "cohesive_energy_eV_per_atom": 6.01, "band_gap_eV": 0.0, "states_at_fermi_level_per_eV_per_atom": 0.56, "unenhanced_sommerfeld_coefficient_mJ_per_K2_per_mol_of_atoms": 1.32, "density_g_per_cm3": 10.31, "volume_Å3_per_atom": 14.74, "magnetic_order": "ferromagnetic", "kind_of_order_is_decided_in_this_method": true, "net_moment_μB_per_formula_unit": 33.0, "formation_energy_with_spin_orbit_eV_per_atom": -3.354, "band_gap_with_spin_orbit_eV": 0.0, "states_at_fermi_level_with_spin_orbit_per_eV_per_atom": 0.65, "dimensions_of_bonding": 3, "is_polar": false, "nearest_neighbours_Å": {"Am–O": 2.25, "Y–O": 2.25}, "neighbours": {"Y": "6 O at 2.25 Å [YO₆ octahedron, angles 79 to 101°]", "Am": "7 O at 2.25 to 2.53 Å", "O1": "4 Am at 2.26 to 2.43 Å", "O2": "1 Y at 2.25 Å and 3 Am (1 at 2.25, 1 at 2.32 and 1 at 2.53 Å)"}, "shortest_distances_of_other_pairs_Å": {"Am–Am": 3.68, "Y–Am": 3.7}, "lowest_mixture_of_other_formulas": [{"formula": "Am9O16", "space_group": "P-1", "share_of_atoms": 0.493, "formation_energy_eV_per_atom": -3.191, "structure_is_by_analogy": true}, {"formula": "Am7O12", "space_group": "R-3", "share_of_atoms": 0.375, "formation_energy_eV_per_atom": -3.207, "structure_is_by_analogy": true}, {"formula": "Y2O3", "space_group": "Ia-3", "share_of_atoms": 0.132, "formation_energy_eV_per_atom": -3.871, "structure_is_from": "the Materials Project"}], "energy_above_that_mixture_meV_per_atom": 14}, "notes_on_the_results": {"notes": ["Through its 6 O, Y shares edges with 6 Am, and corners with 6 Am. Through its 7 O, Am shares edges with 1 Y and 8 Am, and corners with 1 Y and 2 Am.", "The formation energy is relative to hcp Y (ferromagnetic in r²SCAN, unlike the real metal; the moments lower that metal by about 40 meV per Y atom), distorted double hcp Am (antiferromagnetic in r²SCAN, unlike the real metal) and O₂ molecules.", "The relaxed crystal is itself among the listed phases, one built by analogy with a form of Ce₆YO₁₂.", "r²SCAN puts the filled 5f levels of americium too high and the empty ones too low, which can close a gap, and then makes its magnetic order unreliable. Such salts are usually insulators, so the real crystal may well have a gap."]}, "run_times": {"relaxation_and_ground_state": ["r²SCAN single point (19 atoms, 54 k-points, spin-polarised): 45 s on 4 vCPUs (Intel Xeon).", "r²SCAN single point, 14 runs (spin-polarised): from 13 s (19 atoms, 81 k-points, light settings) to 7.1 min (38 atoms, 180 k-points) on 16 vCPUs, summing to 15 min.", "r²SCAN relaxation, 2 runs (spin-polarised): 2.5 min (19 atoms, 160 k-points, 8 steps) and 16 min (38 atoms, 72 k-points, 7 steps) on 16 vCPUs (AMD EPYC).", "r²SCAN single point with band energies, 2 runs (19 atoms, 325 k-points, spin-polarised): 61 s (bands at 26 k-points) and 1.7 min (bands at 156 k-points) on 16 vCPUs (AMD EPYC).", "r²SCAN single point with density of states (19 atoms, 81 k-points, 648-point k-mesh for the density of states, spin-polarised): 30 s on 16 vCPUs (AMD EPYC).", "r²SCAN+SOC single point with density of states (19 atoms, 81 k-points, 648-point k-mesh for the density of states): 7.3 min on 16 vCPUs (Intel Xeon).", "Together these used 12 vCPU-hours."]}}